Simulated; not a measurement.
{"formula": "In3Al", "space_group": "P4/mmm", "property": "optical response and colour of a metal", "method": {"name": "r²SCAN", "program": "dft", "known_error": "In our tests on 21 metals, its reflectance near 633 nm missed the measured one by 4 percentage points in the median, but by 19 to 28 in copper, TiN and AuAl₂, and in an earlier test by 38 in VN."}, "notes": ["The spectrum is that of independent particles, without local fields or spin–orbit coupling. The free electrons' damping isn't calculated, but taken as 0.1 eV. The transitions between bands are smeared by 0.1 eV, and their lifetimes, which would smooth peaks and dips, are left out.", "A reflectance is a flat surface's at normal incidence, and the colour is that of its mirror reflection in daylight. They and ε are means over polarisations. The film is free-standing and has that mean ε, and the sunlight is AM1.5G. The sphere is far smaller than the wavelength, and a value for a range is a mean over photon energy.", "The lowest plasmon is taken as the first energy at which ε₁ rises through zero with an ε₂ under 2, or under 5 if that zero is sharp. The strongest peak of energy loss can lie far higher. Over 8 eV ε₁ often grazes zero, so the plasmon can be many eV wide, and another zero could have counted. Its energy hasn't been tested against measurement."], "structure": {"cell": {"a": 3.152, "c": 9.607}, "sites": [["In", "1a", 0, 0, 0], ["In", "2h", 0.5, 0.5, 0.2753], ["Al", "1b", 0, 0, 0.5]], "relaxed_in": "r²SCAN", "starting_structure": "a calculated one from the Alexandria database"}, "values": {"unscreened_plasma_energy_of_free_electrons_eV": 10.01, "polarisation_of_plasmon_and_onset": "none, as they are those of the mean ε", "lowest_plasmon_eV": 11.64, "interband_onset_eV": null, "reflectance_percent": {"450 nm": 93, "550 nm": 93, "633 nm": 93, "650 nm": 92}, "permittivity_at_633_nm": {"ε1": -49, "ε2": 14}, "interband_ε2": {"0.5 eV": 141, "0.75 eV": 118, "1 eV": 82, "1.25 eV": 50, "1.5 eV": 29, "2 eV": 12, "3 eV": 3.4, "5 eV": 0.74}, "plasmonic_quality_−ε1/ε2_at_633_nm": 3.5, "colour_CIELAB": {"L*": 97, "a*": 0, "b*": 0, "C*": 1}, "sunlight_absorbed_by_an_opaque_piece_percent": 8, "daylight_through_a_10_nm_film_percent": 13, "width_of_hyperbolic_range_eV": 0.0, "absorption_of_a_small_sphere_in_water_um2_per_um3": {"400 to 700 nm": 2.4, "700 to 1350 nm": 0.67}, "mean_interband_ε2_from_800_to_2500_nm": 83}, "ground_state": {"method": "r²SCAN", "program": "dft", "energy_above_hull_meV_per_atom": 122, "magnetic_order": "none"}, "notes_on_the_results": {"notes": ["With the transitions between bands, the lowest plasmon lies at 11.64 eV, where the mean ε₁ rises through zero and ε₂, with the free electrons' part, is 0.06.", "The mean ε₂ of the transitions between bands is already over 1 at 0.3 eV, the lowest energy that is looked at, so no onset is given. But it falls under 1 higher up. Counting only energies below 5 eV, it stays there longest from 4.53 eV, and that stretch lasts up to 21 eV, as far as is looked. A clear window, in which it stays under 1 just above the plasmon, is looked for only where the plasmon lies under 5 eV.", "The absorption of a small sphere of it in water has no strong, clear peak between 0.5 and 5 eV, but rises to 46 μm² per μm³ by 5 eV. The sphere's plasmon needs ε₁ near −3.5 and a small ε₂."]}, "run_times": {"this_property": ["r²SCAN single point with independent-particle optics (4 atoms, 588 k-points, 147-point k-mesh for the optics, 53 bands, k·p interpolation between the k-points): 61 s on 4 vCPUs (Intel Xeon)."]}}